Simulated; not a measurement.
{"formula": "Ba2Au5Al", "space_group": "I4mm", "property": "relaxed structure and formation energy", "method": {"name": "r²SCAN", "program": "our DFT code", "known_error": "On alloys and other crystals with few anions or none in our tests, it missed measured formation enthalpies by 0.05 eV per atom and volumes by 1.5% on average. Its competing phases and elements may have used any of our builds. Put on one zero, their energies agreed within 0.13 meV per atom in nine of ten, but about one magnetic run in fifty ended in another state."}, "notes": ["A learned potential took the relaxation's first steps, and DFT finished it. No distortion of lower symmetry was looked for, except any that an order of spins or orbitals brings, so the crystal may be unstable against one.", "The values with spin–orbit coupling rest on a further run, with no atom moved. All the others leave it out. In our tests on six compounds, our DFT code and VASP differed by 0.01 eV per atom on average in the coupling's effect on the formation energy.", "The hull is built from a list of measured and predicted phases of these elements, in the same method. Most of those were relaxed by a learned potential and then loosely by DFT, which in a few left the potential's cell as it was.", "In our tests the cohesive energies of 22 transition metals missed by 0.4 eV per atom on average, and a compound carries its elements' errors in proportion.", "The states at the Fermi level are averaged over about 0.1 eV.", "A label such as Au1 counts that element's sites, in the structure's order.", "The formation energy is relative to bcc Ba, fcc Au and fcc Al.", "Our list of phases has no other structure of this formula, so none was compared."], "values": {"formation_energy_eV_per_atom": -0.663, "energy_above_hull_meV_per_atom": 87, "cohesive_energy_eV_per_atom": 3.76, "band_gap_eV": 0.0, "states_at_fermi_level_per_eV_per_atom": 0.37, "unenhanced_sommerfeld_coefficient_mJ_per_K2_per_mol_of_atoms": 0.88, "density_g_per_cm3": 9.93, "volume_Å3_per_atom": 26.89, "magnetic_order": "none", "formation_energy_with_spin_orbit_eV_per_atom": -0.648, "band_gap_with_spin_orbit_eV": 0.0, "states_at_fermi_level_with_spin_orbit_per_eV_per_atom": 0.39, "dimensions_of_bonding": 3, "is_polar": true, "nearest_neighbours_Å": {"Au–Al": 2.54, "Ba–Au": 3.37}, "neighbours": {"Ba": "10 Au (6 at 3.37 and 4 at 3.43 Å)", "Au1": "1 Al at 2.54 Å, 4 Au at 2.83 Å and 4 Ba at 3.37 Å", "Au2": "1 Al at 2.58 Å, 3 Au (1 at 2.83 and 2 at 3.05 Å) and 4 Ba (2 at 3.37 and 2 at 3.43 Å)", "Al": "5 Au (1 at 2.54 and 4 at 2.58 Å) [square pyramid]"}, "shortest_distances_of_other_pairs_Å": {"Ba–Al": 3.8}, "lowest_mixture_of_other_formulas": [{"formula": "BaAu2", "space_group": "P6/mmm", "share_of_atoms": 0.562, "formation_energy_eV_per_atom": -0.816, "structure_is_from": "the Materials Project"}, {"formula": "BaAu5Al2", "space_group": "Pnma", "share_of_atoms": 0.25, "formation_energy_eV_per_atom": -0.625, "structure_is_by_analogy": true}, {"formula": "BaAu3Al2", "space_group": "Pnma", "share_of_atoms": 0.188, "formation_energy_eV_per_atom": -0.714, "structure_is_by_analogy": true}], "energy_above_that_mixture_meV_per_atom": 87}, "structure": {"cell": {"a": 6.611, "c": 9.844}, "sites": [["Ba", "4b", 0, 0.5, 0], ["Au", "2a", 0, 0, 0.0668], ["Au", "8c", 0.2305, 0.2305, 0.2539], ["Al", "2a", 0, 0, 0.8089]], "relaxed_in": "r²SCAN", "before_relaxation": {"source": "a calculated one from the Alexandria database", "space_group": "I4mm", "cell": {"a": 6.628, "c": 10.096}, "sites": [["Ba", "4b", 0, 0.5, 0], ["Au", "2a", 0, 0, 0.0668], ["Au", "8c", 0.2316, 0.2316, 0.2541], ["Al", "2a", 0, 0, 0.8136]]}}, "notes_on_the_results": {"notes": ["No lower state came from starting with parallel spins."]}, "run_times": {"relaxation_and_ground_state": ["The learned potential PET-MAD, first guess at the structure, which DFT may not use (8 atoms): 14 s on 4 vCPUs (AMD EPYC).", "Our DFT code, r²SCAN single point, 5 runs (8 atoms): from 11 s (144 k-points, light settings) to 30 s (432 k-points) on 4 vCPUs (Intel Xeon), summing to 1.8 min.", "Our DFT code, r²SCAN relaxation (8 atoms, 200 k-points, 5 steps): 35 s on 4 vCPUs (Intel Xeon).", "Our DFT code, r²SCAN relaxation (8 atoms, 432 k-points, 5 steps): 16 s on 16 vCPUs (Intel Xeon).", "Our DFT code, r²SCAN single point with band energies (8 atoms, 200 k-points, bands at 106 k-points): 41 s on 4 vCPUs (Intel Xeon).", "Our DFT code, r²SCAN single point with density of states (8 atoms, 5×5×5 k-mesh, 10×10×10 k-mesh for the density of states): 48 s on 4 vCPUs (Intel Xeon).", "Our DFT code, r²SCAN+SOC single point with density of states (8 atoms, 5×5×5 k-mesh, 10×10×10 k-mesh for the density of states): 38 s on 16 vCPUs (Intel Xeon).", "Together these used 31 vCPU-minutes."]}}